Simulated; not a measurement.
{"formula": "CaTiSi2O7", "space_group": "C2", "property": "Seebeck coefficient against doping and temperature", "of": {"carriers": "electrons"}, "method": {"name": "Boltzmann equation at a constant relaxation time, on r²SCAN's bands with spin–orbit coupling", "program": "The DFT code and BoltzTraP2 26.3.1", "known_error": "In our only tests with gaps over 1 eV in r²SCAN, on three oxides and TiCoSb, whose gaps reach 2.2 eV, it fell short of all 14 measured coefficients, typically by a third."}, "notes": ["BoltzTraP2 interpolated the bands from 146 k-points that symmetry leaves distinct, and misses further points near the edges by about 1 meV.", "Each mass is that of one parabolic band with as many electrons and the same conductivity or Seebeck coefficient.", "The values without an axis are for grains of all orientations side by side. In so low a symmetry the axes are the conductivity's principal ones, which are found anew at each doping and temperature.", "While one sign of carrier conducts, the coefficient depends on how the relaxation time changes with energy, and not on its length. The second set of values has scattering in proportion to the density of states, which in doped crystals missed measurements by more, nearly always falling short, and sometimes had the wrong sign.", "Doping only moves the Fermi level in the static crystal's bands, which is crude at 10²¹ per cm³. Phonon drag and polarons are left out, and whether the crystal can be so doped or so heated isn't calculated.", "The remaining notes are on the crystal's structure and ground state.", "In a wide-gap oxide of Ti, V, Nb, Ta, Mo or W, the gap in r²SCAN is typically 0 to 15% below the measured edge of absorption, by our tests."], "caution": "Some of these results are doubtful; see the notes after them.", "values": {"net_doping_per_cm3": [1e+18, 1e+19, 1e+20, 1e+21], "seebeck_coefficient_microvolt_per_K": {"300 K": [-768, -570, -372, -179], "600 K": [-849, -651, -453, -257], "900 K": [-901, -703, -505, -308]}, "seebeck_coefficient_with_scattering_by_density_of_states_microvolt_per_K": {"300 K": [-698, -500, -303, -116], "600 K": [-819, -620, -423, -232], "900 K": [-882, -683, -485, -291]}, "seebeck_coefficient_by_axis_microvolt_per_K": {"best conducting": {"300 K": [-767, -569, -371, -178], "600 K": [-836, -637, -439, -242], "900 K": [-891, -693, -495, -300]}, "second": {"300 K": [-756, -557, -360, -192], "600 K": [-868, -669, -471, -274], "900 K": [-900, -702, -503, -303]}, "third": {"300 K": [-782, -584, -386, -168], "600 K": [-859, -661, -463, -269], "900 K": [-921, -723, -525, -330]}}, "conductivity_over_relaxation_time_1e18_per_ohm_m_s": {"300 K": [0.0015, 0.015, 0.15, 1.2], "600 K": [0.0007, 0.007, 0.07, 0.65], "900 K": [0.00053, 0.0053, 0.053, 0.51]}, "conductivity_over_relaxation_time_by_axis_1e18_per_ohm_m_s": {"best conducting": {"300 K": [0.0024, 0.024, 0.23, 2.0], "600 K": [0.0011, 0.011, 0.11, 0.97], "900 K": [0.00076, 0.0076, 0.075, 0.72]}, "second": {"300 K": [0.0011, 0.011, 0.11, 0.89], "600 K": [0.00055, 0.0055, 0.055, 0.52], "900 K": [0.00044, 0.0044, 0.044, 0.42]}, "third": {"300 K": [0.001, 0.01, 0.1, 0.86], "600 K": [0.0005, 0.005, 0.049, 0.46], "900 K": [0.00041, 0.0041, 0.04, 0.39]}}, "fermi_level_above_the_conduction_band_bottom_eV": {"300 K": [-0.18, -0.12, -0.06, 0.0], "600 K": [-0.42, -0.31, -0.19, -0.06], "900 K": [-0.68, -0.5, -0.32, -0.14]}, "conductivity_mass_in_electron_masses": {"300 K": [19, 19, 19, 23], "600 K": [40, 40, 40, 44], "900 K": [53, 53, 53, 55]}, "seebeck_mass_in_electron_masses": {"300 K": [8.4, 8.4, 8.3, 8.0], "600 K": [7.9, 7.9, 7.9, 7.7], "900 K": [7.8, 7.8, 7.8, 7.8]}, "highest_power_factor_over_relaxation_time_1e10_W_per_m_K2_s": {"300 K": 4.0, "600 K": 4.3, "900 K": 4.9}, "doping_at_that_power_factor_per_cm3": {"300 K": 9e+20, "600 K": 1e+21, "900 K": 1e+21}, "seebeck_coefficient_at_that_power_factor_microvolt_per_K": {"300 K": -192, "600 K": -257, "900 K": -308}, "gap_of_these_bands_eV": 3.52}, "structure": {"cell": {"a": 6.72, "b": 8.293, "c": 4.595, "beta": 100.71}, "sites": [["Ca", "2a", 0, 0, 0], ["Ti", "2a", 0, 0.602, 0], ["Si", "4c", 0.2143, 0.2764, 0.4229], ["O", "2b", 0, 0.2046, 0.5], ["O", "4c", 0.1246, 0.7859, 0.2725], ["O", "4c", 0.1714, 0.4449, 0.2384], ["O", "4c", 0.2207, 0.6378, 0.7932]], "relaxed_in": "r²SCAN", "starting_structure": "a calculated one from the Alexandria database"}, "ground_state": {"method": "r²SCAN", "program": "dft", "energy_above_hull_meV_per_atom": 29, "magnetic_order": "none"}, "notes_on_the_results": {"notes": ["The electrons are so heavy that they may hop rather than move in bands, which the calculation assumes.", "The bands have a gap of 3.52 eV, against a gap of 3.52 eV without spin–orbit coupling.", "Within 0.3 eV of their bottom, the conduction bands have minima at Γ (one valley), at the zone-boundary point k = (0, 1, 0) (one valley, 0.03 eV higher), at the zone-boundary point k = (0, 1, 0) (one valley, 0.14 eV higher), at the zone-boundary point k = (0, 0, 0.5) (one valley, in one spin–orbit branch, 0.20 eV higher) and further off at other points. Here k is in the reciprocal axes of the conventional cell. Valleys with a barrier of under 15 meV between them count as one. Where the coupling parts the spins, a valley that is named for a point may lie beside it.", "The highest power factor is sought among the dopings of 10¹⁷ to 10²¹ per cm³ that give the coefficient the carriers' own sign, and leave the Fermi level within 0.5 eV of the gap. At 600 and 900 K it is still rising at one of those limits."]}, "run_times": {"this_property": ["r²SCAN+SOC single point with band energies, 2 runs (11 atoms, 75 k-points): 25 s (bands at 97 k-points) and 27 s (bands at 69 k-points) on 16 vCPUs (Intel Xeon).", "BoltzTraP2, band interpolation and Boltzmann transport (11 atoms, 18 bands, 146 irreducible k-points): 6 s on 4 vCPUs (AMD EPYC).", "BoltzTraP2, band interpolation and search for valleys (11 atoms, 18 bands, 146 irreducible k-points): 2 s on 4 vCPUs (AMD EPYC).", "Together these used 14 vCPU-minutes."]}}